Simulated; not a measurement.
{"formula": "Tm3B5O12", "space_group": "Pmna", "property": "electric field gradients and quadrupole couplings", "method": {"name": "r²SCAN", "program": "our DFT code", "known_error": "In our tests on 74 crystals, 83 quadrupole couplings of various elements lay typically 10% from the measured ones, and within 25% four times in five, though small ones can be far off."}, "notes": ["The gradients are for atoms at rest. Vzz is the tensor's principal value of largest size. A coupling is the size of eQVzz/h, for the isotope's tabulated quadrupole moment Q (Stone, IAEA, INDC(NDS)-0833, 2021). A site's number counts its element's sites in the structure's order.", "Any hyperfine field from the 4f moments of Tm is left out.", "The remaining notes are on the crystal's structure and ground state.", "The measured crystal that matches it was made under high pressure, and may be only metastable at normal pressure.", "Tm is calculated as trivalent, with its 4f electrons held in the core, so their moment and levels are left out. Its PAW file is pslibrary's, regenerated with an added f projector that was set by agreement with VASP.", "Tm's empty 4f level may really lie below the conduction band, and narrow the gap.", "The gap in r²SCAN is usually too narrow, unless a real 4f level lies inside it."], "caution": "Some of these results are doubtful; see the notes after them.", "structure": {"cell": {"a": 12.742, "b": 4.57, "c": 12.422}, "sites": [["Tm", "4e", 0.1323, 0, 0], ["Tm", "8i", 0.1354, -0.0019, 0.3065], ["B", "4f", 0.3384, 0.5, 0], ["B", "4h", 0, 0.4568, 0.6263], ["B", "4h", 0, 0.4625, 0.8505], ["B", "8i", 0.2019, 0.4678, 0.1509], ["O", "4g", 0.25, 0.3403, 0.25], ["O", "4h", 0, 0.2417, 0.93], ["O", "4h", 0, 0.2401, 0.3602], ["O", "4h", 0, 0.3035, 0.7385], ["O", "8i", 0.095, 0.3394, 0.1452], ["O", "8i", 0.0959, 0.3347, 0.5742], ["O", "8i", 0.2042, 0.2212, 0.8483], ["O", "8i", 0.2332, 0.3087, 0.4356]], "relaxed_in": "r²SCAN", "starting_structure": "a measured one from the Crystallography Open Database"}, "values": {"sites": {"Tm1": {"Vzz_1e21_V_per_m2": null}, "Tm2": {"Vzz_1e21_V_per_m2": null}, "B1": {"Vzz_1e21_V_per_m2": 0.42, "asymmetry": 0.04, "Vzz_axis": "at 70° to its shortest bond (to O)", "isotope": "11B", "quadrupole_coupling_size_MHz": 0.408, "highest_NQR_line_MHz": 0.204}, "B2": {"Vzz_1e21_V_per_m2": -0.8, "asymmetry": 0.6, "Vzz_axis": "towards a neighbouring O", "isotope": "11B", "quadrupole_coupling_size_MHz": 0.789, "highest_NQR_line_MHz": 0.418}, "B3": {"Vzz_1e21_V_per_m2": -0.94, "asymmetry": 0.61, "Vzz_axis": "towards a neighbouring O", "isotope": "11B", "quadrupole_coupling_size_MHz": 0.923, "highest_NQR_line_MHz": 0.489}, "B4": {"Vzz_1e21_V_per_m2": -0.64, "asymmetry": 0.87, "Vzz_axis": "towards a neighbouring O", "isotope": "11B", "quadrupole_coupling_size_MHz": 0.632, "highest_NQR_line_MHz": 0.354}, "O1": {"Vzz_1e21_V_per_m2": 7.66, "asymmetry": 0.72, "isotope": "17O", "quadrupole_coupling_size_MHz": 4.74, "highest_NQR_line_MHz": 1.31}, "O2": {"Vzz_1e21_V_per_m2": 7.62, "asymmetry": 0.26, "isotope": "17O", "quadrupole_coupling_size_MHz": 4.72, "highest_NQR_line_MHz": 1.4}, "O3": {"Vzz_1e21_V_per_m2": 6.77, "asymmetry": 0.42, "isotope": "17O", "quadrupole_coupling_size_MHz": 4.19, "highest_NQR_line_MHz": 1.22}, "O4": {"Vzz_1e21_V_per_m2": 7.88, "asymmetry": 0.5, "isotope": "17O", "quadrupole_coupling_size_MHz": 4.88, "highest_NQR_line_MHz": 1.4}, "O5": {"Vzz_1e21_V_per_m2": 8.21, "asymmetry": 0.71, "isotope": "17O", "quadrupole_coupling_size_MHz": 5.08, "highest_NQR_line_MHz": 1.41}, "O6": {"Vzz_1e21_V_per_m2": 9.62, "asymmetry": 0.77, "isotope": "17O", "quadrupole_coupling_size_MHz": 5.95, "highest_NQR_line_MHz": 1.64}, "O7": {"Vzz_1e21_V_per_m2": 7.16, "asymmetry": 0.15, "isotope": "17O", "quadrupole_coupling_size_MHz": 4.43, "highest_NQR_line_MHz": 1.32}, "O8": {"Vzz_1e21_V_per_m2": 7.54, "asymmetry": 0.93, "isotope": "17O", "quadrupole_coupling_size_MHz": 4.67, "highest_NQR_line_MHz": 1.25}}}, "ground_state": {"method": "r²SCAN", "program": "our DFT code", "energy_above_hull_meV_per_atom": 5, "magnetic_order_without_4f_moments": "none"}, "notes_on_the_results": {"notes": ["In 10²¹ V/m², Vzz comes out as +19.6 (asymmetry 0.10) at Tm1 and −19.8 (asymmetry 1.00) at Tm2. That isn't given as a value, since the 4f electrons are frozen as a round shell, which leaves out their own gradient.", "By Löwdin's projections, B2's p orbital along the axis of Vzz holds 0.62 electrons, and the two across it 0.58 each on average; B3's p orbital along the axis of Vzz holds 0.61 electrons, and the two across it 0.57 each on average; B4's p orbital along the axis of Vzz holds 0.62 electrons, and the two across it 0.59 each on average. These counts move charge from anions to cations, so they compare only between sites with like neighbours, and to about 0.03 electron. In our tests an imbalance of under 0.2 electron followed the gradient poorly.", "Where the asymmetry is near 1, Vzz's sign and axis say little."]}, "run_times": {"this_property": ["Our DFT code, r²SCAN single point with electric field gradients (80 atoms, 72 k-points): 37 s on 16 vCPUs (AMD EPYC).", "Our DFT code, r²SCAN single point (80 atoms, 72 k-points): 59 s on 16 vCPUs (AMD EPYC).", "Together these used 26 vCPU-minutes."]}}